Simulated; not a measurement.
{"formula": "YRuSi2", "space_group": "P2_1/m", "property": "plasma frequency and Fermi velocity", "method": {"name": "r²SCAN", "program": "The DFT code and BoltzTraP2 26.3.1", "known_error": "In our tests on 28 metals, its plasma frequencies missed the measured ones by 13% in the median and were mostly too high, most of all in the magnets Fe and FeSn, at 1.7 and 2.6 times the measured."}, "notes": ["BoltzTraP2 interpolated the bands from 414 irreducible k-points. The sums over the Fermi surface are at 300 K, without spin–orbit coupling. The plasma frequency is Drude's, unscreened. All electrons are taken to have one mean free path λ, which isn't calculated. Correlations that make electrons heavier are left out."], "values": {"plasma_frequency_eV": 3.79, "rms_fermi_velocity_1e5_m_per_s": 5.17, "resistivity_times_mean_free_path_1e-16_ohm_m2": 19.5, "lowest_plasma_frequency_eV": 2.89, "highest_plasma_frequency_eV": 4.26, "resistivity_times_mean_free_path_along_best_axis_1e-16_ohm_m2": 16.0, "resistivity_times_mean_free_path_along_worst_axis_1e-16_ohm_m2": 29.0}, "structure": {"cell": {"a": 4.412, "b": 4.004, "c": 8.159, "beta": 101.67}, "sites": [["Y", "2e", 0.0834, 0.25, 0.2017], ["Ru", "2e", 0.3832, 0.25, 0.6148], ["Si", "2e", 0.4663, 0.25, 0.909], ["Si", "2e", 0.8354, 0.25, 0.5093]], "relaxed_in": "r²SCAN", "starting_structure": "a calculated one, made by putting other elements into a structure from the Materials Project or the Crystallography Open Database and relaxing it with the learned potential PET-OMat"}, "ground_state": {"method": "r²SCAN", "program": "dft", "energy_above_hull_meV_per_atom": 0, "magnetic_order": "none"}, "notes_on_the_results": {"notes": ["The plasma frequency is 4.26 eV along b, 4.07 normal to the bc plane and 2.89 along c, with a root mean square of 3.79. On their own k-mesh, these sums have 0.36 states per eV and atom at the Fermi level.", "The resistivity times λ is 16.0 × 10⁻¹⁶ Ω m² along b, 17.7 at 2° from the normal to the bc plane and 29.0 at 2° from c, with a harmonic mean of 19.5."]}, "run_times": {"this_property": ["r²SCAN single point with band energies, 3 runs (8 atoms, 320 k-points): from 10 s (bands at 414 k-points) to 13 s (bands at 320 k-points) on 16 vCPUs (AMD EPYC), summing to 35 s.", "BoltzTraP2, band interpolation and Boltzmann transport, 2 runs (8 atoms, 4 bands): 3 s (158 irreducible k-points) and 4 s (414 irreducible k-points) on 4 vCPUs (Intel Xeon).", "Together these used 9.8 vCPU-minutes."]}}